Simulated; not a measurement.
{"formula": "Y6P2Te3S", "space_group": "C2/m", "property": "optical response and colour of a metal", "method": {"name": "r²SCAN+rVV10", "program": "dft", "known_error": "In our tests on 21 metals, its reflectance near 633 nm missed the measured one by 4 percentage points in the median, but by 19 to 28 in copper, TiN and AuAl₂, and in an earlier test by 38 in VN."}, "notes": ["The spectrum is that of independent particles, without local fields or spin–orbit coupling. The free electrons' damping isn't calculated, but taken as 0.1 eV. The transitions between bands are smeared by 0.1 eV, and their lifetimes, which would smooth peaks and dips, are left out.", "A reflectance is a flat surface's at normal incidence, and the colour is that of its mirror reflection in daylight. They and ε are means over polarisations. The film is free-standing and has that mean ε, and the sunlight is AM1.5G. The sphere is far smaller than the wavelength, and a value for a range is a mean over photon energy. The dip is the lowest clear local minimum from 390 to 750 nm, and its place is only rough.", "The lowest plasmon is taken as the first energy at which ε₁ rises through zero with an ε₂ under 2, or under 5 if that zero is sharp. The strongest peak of energy loss can lie far higher. Over 8 eV ε₁ often grazes zero, so the plasmon can be many eV wide, and another zero could have counted. Its energy hasn't been tested against measurement."], "structure": {"cell": {"a": 18.321, "b": 4.094, "c": 8.439, "beta": 105.83}, "sites": [["Y", "4i", 0.1589, 0, 0.608], ["Y", "4i", 0.1758, 0, 0.0608], ["Y", "4i", 0.4895, 0, 0.2711], ["P", "4i", 0.3334, 0, 0.1676], ["Te", "2a", 0, 0, 0], ["Te", "4i", 0.3345, 0, 0.6661], ["S", "2c", 0, 0, 0.5]], "relaxed_in": "r²SCAN+rVV10", "starting_structure": "a calculated one from the Alexandria database"}, "values": {"unscreened_plasma_energy_of_free_electrons_eV": 3.39, "least_unscreened_plasma_energy_over_polarisations_eV": 2.33, "polarisation_of_plasmon_and_onset": "in the direction in which the crystal conducts best", "lowest_plasmon_eV": 16.53, "interband_onset_eV": null, "reflectance_percent": {"450 nm": 25, "550 nm": 27, "633 nm": 33, "650 nm": 33}, "permittivity_at_633_nm": {"ε1": 2.5, "ε2": 9.6}, "dip_in_reflectance": {"wavelength_nm": 420, "reflectance_percent": 24}, "interband_ε2": {"0.5 eV": 30, "0.75 eV": 20, "1 eV": 6.1, "1.25 eV": 3.1, "1.5 eV": 2.8, "2 eV": 8.6, "3 eV": 4.9, "5 eV": 9.1}, "colour_CIELAB": {"L*": 60, "a*": 3, "b*": 5, "C*": 6}, "sunlight_absorbed_by_an_opaque_piece_percent": 57, "daylight_through_a_10_nm_film_percent": 52, "width_of_hyperbolic_range_eV": 0.73, "absorption_of_a_small_sphere_in_water_um2_per_um3": {"400 to 700 nm": 16, "700 to 1350 nm": 14}, "mean_interband_ε2_from_800_to_2500_nm": 12}, "ground_state": {"method": "r²SCAN+rVV10", "program": "dft", "energy_above_hull_meV_per_atom": 18, "magnetic_order": "none"}, "notes_on_the_results": {"notes": ["The free electrons' plasma energy is 3.39 eV (3.9 at 52° from a, 3.8 along b and 2.3 at 36° from c). The plasmon is given for light polarised in the direction in which the crystal conducts best. That polarisation's ε₁ first rises through zero at 1.65 eV, but with an ε₂ of 3.2 that is too damped to count as a plasmon. With such a loss a zero counts only if its width is under a fifth of its energy, and this one's width is 0.38 eV. The lowest zero that is sharp, or has little loss, is the plasmon at 16.53 eV.", "Up to 8 eV, the mean ε₂ of the transitions between bands has local peaks of 36 at 0.6 eV, 11 at 1.9 eV and 9.3 at 4.7 eV. For light polarised in the direction in which the crystal conducts best, the ε₂ of the transitions between bands is already over 1 at 0.3 eV, the lowest energy that is looked at, so no onset is given. A clear window, in which it stays under 1 just above the plasmon, is looked for only where the plasmon lies under 5 eV.", "At 633 nm, by axis, ε is 1.9 + 4.9i at 46° from c, 2.1 + 4.9i along b and 3.5 + 19i at 30° from a. Depending on the polarisation, the reflectance runs from 23 to 50%, a contrast of 27 points.", "Between 0.5 and 5 eV, a small sphere of it in water absorbs with its most prominent peak at 1.49 eV, where its cross-section for each volume is 37 μm² per μm³ and ε is −3.3 + 2.8i for the polarisation that absorbs most. The sphere's plasmon needs ε₁ near −3.5 and a small ε₂.", "From 0.78 eV to 1.51 eV the crystal is hyperbolic: ε₁ is negative for one polarisation and positive for another, and in both larger in size than ε₂. The loss matters least at 1.12 eV, where ε is −15 + 6.3i along b and 10 + 1.8i at 34° from c. Its lower end is set by the positive ε₁, and just beyond it ε is 2.6 + 3.0i at 33° from c. Its upper end is set by the negative ε₁, and just beyond it ε is −2.6 + 2.7i along b."]}, "run_times": {"this_property": ["r²SCAN+rVV10 single point with independent-particle optics (12 atoms, 225 k-points, 181 bands, k·p interpolation between the k-points): 76 s on 16 vCPUs (AMD EPYC)."]}}